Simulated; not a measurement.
{"material": "amorphous SiO₂/largely crystalline HfO₂ with an oxide layer of 75% Sn and 25% C", "family": "dipole layers between amorphous silica and largely crystalline hafnia", "design": {"dopant": "C", "codopant": "Sn", "share": 75}, "added_cations_1e14_per_cm2": {"C": 1.81, "Sn": 5.44}, "method": "Learned potentials made this structure. NEP89 quenched the two films, and PET-MAD relaxed them, and then, with every mass set to 25 u, melted the middle of the stack at 5000 K, held it at 3200 K for 4.5 ps, cooled it to 1400 K in 9 ps and then to 100 K, and relaxed it. r²SCAN at 500 eV (PAW, Γ point, dipole correction) then relaxed it for up to 12 steps, towards 0.12 eV/Å. Atoms tagged 0 stayed where the potentials put them, and those tagged 2 moved as one body. The undoped stacks' and crystalline oxides' values were calculated beforehand in the DFT code, with the same PAW files. A threshold shift is the vacuum step of a blank, which is the same stack with a layer of HfO₂, less this stack's. In trials with C alone, no chain of bonds joined the silica to the hafnia in 12 of 16 cells. The shift of such a cell is that of two separate faces with the oxide between them, and not of a bonded gate stack. About half of the carbon was free CO₂.", "check_against_measurements": "This method missed its check: for six elements, differences between mean shifts were 0.32 V off, where 0.25 was allowed and predicting no change gives 0.44. That supports a large change's direction, and not its size. The other quantities are unchecked. No measured shift was compared for C. No measured shift was compared for Sn.", "limits": "There is no silicon channel, gate metal or fixed charge, and the layer was put at the interface by hand. The potentials have no explicit long-range electrostatics. PET-MAD's energies favour large dipoles more than r²SCAN's do, so it probably exaggerates differences between layers. The slab's free faces can set its gap. The melt's height is fixed by an assumed volume for each oxide, which the added thickness mostly repeats.", "note": "This is one small glass. Its step scatters from glass to glass by 0.6 to 1.2 V, depending on the layer, so only the mean of many is a prediction. A state's shares are as the DFT code divides it among the atoms, and another division would give other shares.", "zero_of_the_shifts": "The blank only adds HfO₂ to HfO₂, which should shift nothing, yet its vacuum step lies 0.26 ± 0.05 V from that of the stack with no layer, for an unknown cause. So the zero of these shifts is unsure by about that much, and those from the blank were mostly more negative than the measured ones. This layer's mean shift is negative from the blank and positive from the stack with no layer, so the calculation doesn't show which way it moves a threshold.", "threshold_shift_of_all_cells_V": {"mean": -0.036, "standard_error": 0.083, "cells": 109, "mean_from_the_stack_with_no_layer": 0.243}, "r2SCAN": {"vacuum_step_hafnia_less_silica_eV": -0.502, "slab_gap_eV": 1.551, "highest_filled_state_shares": {"O": 0.96, "Si": 0.01, "Hf": 0.02, "Sn": 0.01, "C": 0.0}, "lowest_empty_state_shares": {"O": 0.5, "Si": 0.05, "Hf": 0.0, "Sn": 0.45, "C": 0.0}, "threshold_shift_V": -1.275, "largest_force_left_eV_per_angstrom": 0.067, "dopants": {"C": {"effective_coordination_number": 2.49, "oxygen_bond_angstrom": 1.218, "share_of_its_oxygens_on_Si": 0.0, "share_of_its_oxygens_on_Hf": 0.2}, "Sn": {"effective_coordination_number": 4.72, "oxygen_bond_angstrom": 2.018, "share_of_its_oxygens_on_Si": 0.4, "share_of_its_oxygens_on_Hf": 0.48}}, "Si_O_Si_bridges": 41, "oxygens_on_one_Si": 14, "O_O_bonds": 0}, "structure_from_the_learned_potentials": {"cell_angstrom": [10.5, 10.5, 30.0], "elements": "O O Si O Si Si Si O O O O Si O O O O O O O Si O Si O Si O Si Si O O Si O Si O O O O O Si O O Si O Si Si O O Si O O O O Si Si O O O Si O Si O O O O O O O O Si O Si Si O O O O O Hf O O Hf Hf Hf O O Hf O O O O O Hf O O Hf Hf Hf Hf O O O O O Hf O Hf O O O Hf O O O O O O O Hf Hf Hf Hf Hf O Hf Hf O O O O O O Hf O O Hf O O O Hf O O Hf O O O Sn O O O O C O Sn O O Sn C O O Sn Sn O O O Sn O O O O", "tags": "101011100100100101101010100100100100001110111010000001001110011101100010112121111111211222211212121111211221211222221111112121111111211112211111111111111111111111111111", "positions_angstrom": [[3.632, 1.332, 10.004], [4.858, 1.587, 7.655], [3.916, 8.003, 10.052], [4.294, 5.002, 6.733], [0.381, 4.502, 11.578], [0.637, 1.483, 12.58], [3.976, 4.568, 14.809], [9.667, 4.363, 6.138], [8.791, 8.791, 8.281], [2.682, 0.998, 16.522], [9.619, 6.216, 7.801], [8.195, 3.984, 6.758], [3.754, 6.781, 11.098], [8.882, 0.385, 5.186], [7.023, 5.058, 6.402], [10.126, 4.101, 10.182], [2.601, 3.229, 5.922], [0.573, 3.113, 12.391], [8.09, 2.451, 10.709], [2.325, 1.642, 6.022], [7.948, 7.554, 11.375], [7.65, 1.052, 6.032], [2.046, 7.484, 13.021], [9.894, 7.629, 8.537], [4.521, 10.42, 11.953], [5.708, 5.776, 6.99], [1.197, 8.036, 6.262], [9.892, 5.669, 12.172], [0.794, 8.129, 7.859], [0.125, 5.529, 6.707], [5.541, 8.424, 10.497], [8.999, 10.402, 8.287], [2.305, 1.253, 7.626], [3.694, 5.519, 13.486], [0.942, 1.291, 5.28], [7.701, 0.554, 7.584], [5.988, 5.991, 8.578], [3.509, 1.893, 8.532], [6.222, 8.822, 13.189], [7.564, 6.785, 14.528], [2.802, 6.222, 12.36], [0.524, 9.231, 5.409], [5.942, 9.625, 11.87], [3.188, 0.204, 11.062], [2.905, 0.978, 20.188], [8.339, 3.732, 8.355], [5.926, 6.573, 18.28], [3.242, 3.494, 8.542], [4.696, 9.592, 7.098], [5.389, 7.23, 6.328], [7.774, 2.646, 5.979], [4.857, 0.524, 6.397], [4.173, 8.086, 7.006], [7.554, 4.922, 10.613], [3.883, 7.493, 8.5], [3.593, 0.827, 5.413], [8.532, 3.814, 9.949], [2.96, 9.273, 10.281], [9.532, 7.183, 11.654], [1.544, 5.079, 7.367], [6.196, 0.616, 5.499], [9.674, 0.917, 12.181], [5.546, 4.73, 15.123], [10.146, 7.386, 10.13], [0.556, 6.672, 5.641], [9.257, 0.331, 9.784], [1.84, 5.188, 11.533], [10.387, 0.167, 5.766], [2.803, 8.039, 6.145], [2.924, 4.26, 7.137], [8.508, 0.93, 11.078], [10.269, 0.291, 7.377], [4.931, 2.807, 21.544], [8.409, 1.08, 22.018], [6.022, 4.547, 22.99], [2.028, 6.319, 18.369], [1.747, 6.293, 23.967], [4.949, 6.312, 21.567], [7.416, 2.726, 20.302], [1.334, 6.31, 20.247], [3.542, 4.756, 18.18], [2.939, 8.151, 17.871], [7.947, 4.28, 18.179], [8.391, 8.101, 22.003], [9.432, 1.044, 23.745], [7.152, 0.066, 11.341], [9.251, 9.097, 18.449], [6.02, 1.046, 22.997], [8.218, 2.794, 24.091], [3.076, 8.045, 23.928], [6.91, 6.299, 22.372], [9.643, 8.462, 15.483], [7.136, 2.721, 16.209], [1.747, 9.79, 23.97], [4.013, 8.036, 22.061], [6.91, 2.795, 22.372], [8.933, 4.566, 19.912], [8.216, 6.289, 24.087], [7.629, 6.169, 20.496], [9.866, 6.282, 19.296], [7.543, 9.892, 20.312], [5.475, 5.133, 18.909], [9.434, 4.545, 23.732], [9.907, 2.778, 19.429], [1.322, 2.772, 20.237], [3.072, 1.042, 23.918], [10.495, 2.786, 23.028], [2.939, 8.113, 20.083], [6.91, 9.796, 22.375], [8.456, 4.384, 21.998], [2.441, 6.398, 22.093], [8.216, 9.79, 24.098], [10.494, 6.292, 23.031], [10.494, 9.79, 23.04], [6.02, 8.046, 22.999], [0.707, 4.54, 24.804], [3.988, 4.564, 22.038], [4.021, 1.06, 22.07], [6.38, 9.858, 18.428], [7.377, 5.214, 15.707], [3.607, 1.281, 18.266], [2.994, 4.694, 20.226], [9.432, 8.045, 23.74], [8.738, 7.847, 19.963], [3.074, 4.546, 23.916], [2.539, 9.777, 22.143], [6.44, 7.904, 19.106], [0.283, 0.805, 20.534], [10.03, 0.772, 16.526], [3.133, 4.833, 16.175], [0.042, 9.493, 17.029], [4.971, 9.798, 21.515], [0.707, 1.045, 24.814], [8.817, 1.151, 19.992], [9.456, 5.143, 15.798], [9.922, 8.159, 12.871], [0.472, 4.556, 20.752], [1.746, 2.792, 23.965], [0.706, 8.039, 24.812], [7.011, 6.489, 17.111], [1.483, 9.712, 20.41], [0.969, 1.183, 14.108], [7.842, 1.041, 18.178], [2.44, 2.754, 22.074], [1.988, 2.321, 15.334], [4.628, 3.022, 17.726], [1.649, 8.288, 16.151], [7.046, 9.676, 16.497], [4.336, 9.681, 17.983], [0.092, 4.773, 15.422], [0.456, 3.574, 15.716], [8.112, 1.022, 16.058], [0.272, 8.143, 20.665], [4.456, 6.885, 17.602], [6.573, 2.857, 18.28], [6.786, 3.455, 13.075], [3.472, 3.082, 14.324], [2.231, 2.952, 18.483], [0.656, 7.606, 14.438], [7.678, 8.73, 14.641], [5.536, 1.138, 18.982], [5.858, 3.032, 12.548], [8.035, 0.164, 14.281], [6.716, 6.641, 10.231], [0.86, 5.562, 14.746], [7.75, 3.869, 13.596], [1.576, 9.675, 18.392], [1.826, 0.734, 11.724]]}, "structure_after_r2SCAN": {"cell_angstrom": [10.5, 10.5, 30.0], "elements": "O O Si O Si Si Si O O O O Si O O O O O O O Si O Si O Si O Si Si O O Si O Si O O O O O Si O O Si O Si Si O O Si O O O O Si Si O O O Si O Si O O O O O O O O Si O Si Si O O O O O Hf O O Hf Hf Hf O O Hf O O O O O Hf O O Hf Hf Hf Hf O O O O O Hf O Hf O O O Hf O O O O O O O Hf Hf Hf Hf Hf O Hf Hf O O O O O O Hf O O Hf O O O Hf O O Hf O O O Sn O O O O C O Sn O O Sn C O O Sn Sn O O O Sn O O O O", "tags": "101011100100100101101010100100100100001110111010000001001110011101100010112121111111211222211212121111211221211222221111112121111111211112211111111111111111111111111111", "positions_angstrom": [[3.606, 1.306, 9.992], [4.858, 1.587, 7.655], [3.866, 7.995, 10.042], [4.294, 5.002, 6.733], [0.309, 4.46, 11.552], [0.569, 1.449, 12.555], [3.914, 4.362, 14.568], [9.667, 4.363, 6.138], [8.791, 8.791, 8.281], [2.614, 0.944, 16.237], [9.619, 6.216, 7.801], [8.195, 3.984, 6.758], [3.704, 6.733, 11.037], [8.882, 0.385, 5.186], [7.023, 5.058, 6.402], [10.018, 4.046, 10.19], [2.601, 3.229, 5.922], [0.511, 3.082, 12.364], [7.982, 2.361, 10.661], [2.325, 1.642, 6.022], [7.926, 7.506, 11.25], [7.65, 1.052, 6.032], [1.965, 7.373, 12.963], [9.894, 7.629, 8.537], [4.46, 10.391, 11.94], [5.708, 5.776, 6.99], [1.197, 8.036, 6.262], [9.835, 5.646, 12.134], [0.794, 8.129, 7.859], [0.125, 5.529, 6.707], [5.479, 8.406, 10.47], [8.999, 10.402, 8.287], [2.305, 1.253, 7.626], [3.68, 5.431, 13.343], [0.942, 1.291, 5.28], [7.701, 0.554, 7.584], [5.988, 5.991, 8.578], [3.509, 1.893, 8.532], [6.059, 8.611, 13.077], [7.423, 6.553, 14.4], [2.735, 6.15, 12.27], [0.524, 9.231, 5.409], [5.858, 9.559, 11.839], [3.127, 0.188, 11.05], [2.551, 0.884, 19.948], [8.339, 3.732, 8.355], [5.592, 6.497, 18.034], [3.242, 3.494, 8.542], [4.696, 9.592, 7.098], [5.389, 7.23, 6.328], [7.774, 2.646, 5.979], [4.857, 0.524, 6.397], [4.173, 8.086, 7.006], [7.419, 4.814, 10.65], [3.883, 7.493, 8.5], [3.593, 0.827, 5.413], [8.432, 3.746, 9.96], [2.904, 9.253, 10.268], [9.493, 7.151, 11.583], [1.544, 5.079, 7.367], [6.196, 0.616, 5.499], [9.586, 0.902, 12.188], [5.412, 4.588, 15.079], [10.183, 7.372, 10.11], [0.556, 6.672, 5.641], [9.242, 0.307, 9.789], [1.77, 5.132, 11.431], [10.387, 0.167, 5.766], [2.803, 8.039, 6.145], [2.924, 4.26, 7.137], [8.437, 0.861, 11.074], [10.269, 0.291, 7.377], [4.572, 2.713, 21.258], [8.035, 1.007, 21.724], [5.647, 4.454, 22.705], [1.73, 6.2, 18.079], [1.372, 6.201, 23.682], [4.584, 6.215, 21.286], [7.09, 2.666, 19.989], [0.993, 6.205, 19.95], [3.249, 4.644, 17.954], [2.678, 8.054, 17.643], [7.596, 4.201, 17.823], [8.015, 8.003, 21.719], [9.057, 0.952, 23.459], [7.095, -0.03, 11.317], [9.006, 9.1, 18.279], [5.645, 0.954, 22.712], [7.843, 2.702, 23.806], [2.702, 7.952, 23.643], [6.535, 6.207, 22.086], [9.432, 8.275, 15.382], [6.872, 2.548, 15.95], [1.372, 9.698, 23.685], [3.651, 7.941, 21.794], [6.536, 2.703, 22.087], [8.601, 4.467, 19.64], [7.841, 6.196, 23.802], [7.297, 6.072, 20.205], [9.533, 6.189, 19.001], [7.202, 9.793, 20.055], [5.134, 5.078, 18.69], [9.059, 4.453, 23.446], [9.563, 2.677, 19.144], [0.993, 2.675, 19.938], [2.698, 0.95, 23.632], [10.12, 2.694, 22.743], [2.59, 7.999, 19.812], [6.535, 9.704, 22.09], [8.091, 4.283, 21.705], [2.079, 6.284, 21.805], [7.841, 9.698, 23.812], [10.12, 6.2, 22.746], [10.119, 9.698, 22.755], [5.645, 7.954, 22.713], [0.332, 4.447, 24.519], [3.623, 4.466, 21.776], [3.656, 0.968, 21.804], [6.058, 9.742, 18.21], [7.254, 5.037, 15.718], [3.321, 1.148, 18.049], [2.633, 4.56, 19.936], [9.057, 7.952, 23.455], [8.43, 7.752, 19.708], [2.7, 4.454, 23.631], [2.184, 9.676, 21.868], [6.026, 7.822, 18.899], [-0.054, 0.707, 20.275], [9.741, 0.676, 16.308], [2.876, 4.419, 15.872], [-0.208, 9.432, 16.826], [4.608, 9.702, 21.228], [0.332, 0.952, 24.528], [8.507, 1.034, 19.725], [9.345, 5.117, 15.768], [9.869, 8.149, 12.774], [0.111, 4.458, 20.458], [1.371, 2.699, 23.68], [0.331, 7.947, 24.527], [6.765, 6.472, 16.946], [1.141, 9.615, 20.149], [0.923, 1.155, 14.065], [7.525, 0.923, 17.919], [2.078, 2.675, 21.792], [1.963, 2.409, 15.188], [4.351, 2.918, 17.568], [1.456, 8.247, 15.946], [6.76, 9.513, 16.294], [4.057, 9.558, 17.752], [-0.072, 4.69, 15.3], [0.241, 3.465, 15.488], [7.832, 0.845, 15.818], [-0.061, 8.031, 20.414], [4.147, 6.743, 17.256], [6.288, 2.697, 18.011], [6.812, 3.303, 13.067], [3.433, 2.921, 13.965], [1.912, 2.825, 18.185], [0.5, 7.493, 14.316], [7.463, 8.494, 14.568], [5.234, 1.01, 18.765], [5.876, 2.868, 12.558], [7.854, -0.088, 14.092], [6.587, 6.536, 10.306], [0.704, 5.469, 14.607], [7.781, 3.735, 13.567], [1.346, 9.648, 18.137], [1.737, 0.705, 11.655]]}, "run_times": ["melt and quench of 2 cells with the learned potential PET-MAD, 64 runs (168 atoms): 2,251 to 5,944 s each on 4 vCPUs (AMD EPYC, Intel Xeon).", "r²SCAN relaxation, 119 runs (168 atoms): 182 to 920 s each on 16 vCPUs (AMD EPYC, Intel Xeon).", "HSE06 single point, 4 runs (168 atoms): 528 to 928 s each on 16 vCPUs (AMD EPYC, Intel Xeon)."]}